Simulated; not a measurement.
{"guest": "Ti", "face": "Ni(111)", "about": "Ti in place of Ni, from the face inwards. That bears on whether it gathers at the face of a growing film of Ni, or is buried in it.", "method": "Plane-wave PAW DFT in VASP 6.6.1, with its usual datasets at 450 eV. rev-vdW-DF2 made the structures, from the proposals of the learned potential PET-MAD. RPBE, BEEF-vdW and r²SCAN+rVV10 are single points on those, with all lengths scaled to each one's own lattice. The face is an ideal one, in a small cell with no other defect, and energies are electronic unless they say otherwise. The slab is Ni54, 10.1 Å thick with its lowest 18 atoms held, in a cell of 0.48 nm² by 23.6 Å. Its k-mesh is 3×3 for structures and 5×5 for energies, which are extrapolated from a Gaussian smearing of 0.2 eV, and have a dipole correction. The slab is a ferromagnet in every run, and rev-vdW-DF2's nonlocal term has its form for spin. Against rev-vdW-DF2's, lengths are +1.8% in RPBE, +1.2% in BEEF-vdW, -0.6% in r²SCAN+rVV10. The guest is counted from solid Ti, and the atom that it replaces from ferromagnetic solid Ni.", "search": "One Ni atom was replaced in each of 3 of its planes. At each site, PET-MAD relaxed 32 starts up to 1.5 Å off the site, and DFT the lowest one or two that stayed within 2.4 Å of it and left the other atoms on theirs. Any structure in which whole planes of the film had slid was set aside, even if lower, since these values are for the unfaulted film. The guest may be lower between the atoms, on top of the face, or where a neighbour has filled the site, none of which is sought here, and nor is any barrier.", "known_errors": ["Our check against measurements, mostly quoted ones, had only lone atoms in pure metals, with no halogen and only two on a lattice site. It added the interstitials' zero-point energies. For the deepest H's energy against the enthalpy of solution in the bulk, in 14 cases (H), rev-vdW-DF2 was off by a mean 0.11 eV (24% of their mean size), and by 21% in the changes between them, which met our mark. The first figure is 42% in RPBE, 52% in BEEF-vdW and 23% in r²SCAN+rVV10. For the face's state against the deepest, beside the enthalpy of segregation, in 15 cases (C, S, Si and H), rev-vdW-DF2 was off by a mean 0.29 eV (23% of their mean size), and by 56% in the changes between them, which missed our mark. The first figure is 25% in RPBE, 25% in BEEF-vdW and 30% in r²SCAN+rVV10. Those on a lattice site were off by 0.70 eV (50%) and 0.75 eV (79%), against measurements that we had marked beforehand as weak.", "In random samples, the differences between a case's states and tops moved by a mean 0.01 eV (1% of their mean size) and at most 0.10 eV, in 174 cases, with two more k-points each way in rev-vdW-DF2. Lone atoms' formation energies then moved by a mean 0.01 eV (1% of their mean size) and at most 0.14 eV, in 171 cases. The Bader charges' grid wasn't tested.", "Our DFT code, a second code with its own datasets, differed on the energies between states and tops by a mean 0.02 eV (1% of their mean size) and at most 0.14 eV, in 122 cases, and in r²SCAN+rVV10 by a mean 0.02 eV (1% of their mean size) and at most 0.15 eV, in 122 cases. It didn't repeat the formation energies.", "On lattice sites, a larger slab moved those differences in rev-vdW-DF2 by a mean 0.11 eV (13% of their mean size) and at most 0.53 eV, in 18 cases, and the formation energies by a mean 0.09 eV (5% of their mean size) and at most 0.59 eV, in 20 cases.", "Between the atoms, a larger slab moved those differences in rev-vdW-DF2 by a mean 0.08 eV (4% of their mean size) and at most 0.37 eV, in 9 cases, and the formation energies by a mean 0.05 eV (4% of their mean size) and at most 0.20 eV, in 9 cases.", "With three times the starts, on the same potential, 1 of 119 states and 1 of 15 tops were new or over 0.05 eV lower."], "sites": [{"site_under_the_outermost_atoms_Å": 0.0, "the_guest_lies": "in the site", "formation_energy_eV": {"rev-vdW-DF2": -1.48, "RPBE": -1.24, "BEEF-vdW": -1.26, "r²SCAN+rVV10": -1.1, "range": "0.38 eV, 30% of their mean size", "signs": "agree"}, "energy_over_that_at_4.0_Å_eV": {"rev-vdW-DF2": 0.08, "RPBE": 0.16, "BEEF-vdW": 0.18, "r²SCAN+rVV10": 0.11, "range": "0.10 eV, 75% of their mean size", "signs": "agree"}, "in_rev-vdW-DF2": {"move_off_the_site_Å": 0.13, "height_over_the_clean_face's_outermost_atoms_Å": 0.13, "nearest_neighbours_Å": {"Ni": [2.48, 2.48, 2.48, 2.49, 2.49, 2.49, 2.53, 2.54, 2.54]}, "bader_charge_e": 1.22, "largest_move_of_a_film_atom_Å": 0.04, "change_of_the_cell's_moment_μB": -3.6, "it_and_its_neighbours_Å": "Ti 0.00 0.00 0.13; Ni 1.24 -2.15 0.02; Ni -1.25 -2.15 0.02; Ni 2.48 0.00 0.02; Ni -2.48 0.00 0.02; Ni 1.24 2.15 0.02; Ni -1.24 2.15 0.02; Ni 0.00 -1.42 -1.97; Ni 1.23 0.71 -1.97; Ni -1.23 0.71 -1.97"}}, {"site_under_the_outermost_atoms_Å": 2.0, "the_guest_lies": "in the site", "formation_energy_eV": {"rev-vdW-DF2": -1.82, "RPBE": -1.64, "BEEF-vdW": -1.69, "r²SCAN+rVV10": -1.4, "range": "0.42 eV, 26% of their mean size", "signs": "agree"}, "energy_over_that_at_4.0_Å_eV": {"rev-vdW-DF2": -0.27, "RPBE": -0.25, "BEEF-vdW": -0.24, "r²SCAN+rVV10": -0.19, "range": "0.08 eV, 34% of their mean size", "signs": "agree"}, "in_rev-vdW-DF2": {"move_off_the_site_Å": 0.09, "height_over_the_clean_face's_outermost_atoms_Å": -1.9, "nearest_neighbours_Å": {"Ni": [2.45, 2.46, 2.46, 2.47, 2.47, 2.47, 2.47, 2.47, 2.47, 2.56, 2.56, 2.56]}, "bader_charge_e": 1.28, "largest_move_of_a_film_atom_Å": 0.09, "change_of_the_cell's_moment_μB": -4.0, "it_and_its_neighbours_Å": "Ti 0.00 0.00 -1.90; Ni 1.24 -0.72 0.09; Ni -1.25 -0.72 0.09; Ni 0.00 1.44 0.09; Ni 1.24 -2.14 -1.98; Ni -1.24 -2.14 -1.98; Ni 2.47 0.00 -1.98; Ni -2.47 0.00 -1.98; Ni -1.24 2.14 -1.98; Ni 1.24 2.14 -1.98; Ni 1.24 0.72 -4.02; Ni 0.00 -1.43 -4.02; Ni -1.24 0.72 -4.02"}}, {"site_under_the_outermost_atoms_Å": 4.0, "the_guest_lies": "in the site", "formation_energy_eV": {"rev-vdW-DF2": -1.56, "RPBE": -1.39, "BEEF-vdW": -1.44, "r²SCAN+rVV10": -1.21, "range": "0.35 eV, 25% of their mean size", "signs": "agree"}, "in_rev-vdW-DF2": {"move_off_the_site_Å": 0.04, "height_over_the_clean_face's_outermost_atoms_Å": -3.97, "nearest_neighbours_Å": {"Ni": [2.48, 2.48, 2.48, 2.48, 2.48, 2.48, 2.5, 2.5, 2.5, 2.51, 2.51, 2.51]}, "bader_charge_e": 1.27, "largest_move_of_a_film_atom_Å": 0.07, "change_of_the_cell's_moment_μB": -3.8, "it_and_its_neighbours_Å": "Ti 0.00 0.00 -3.97; Ni 1.24 -2.14 -3.99; Ni -1.24 -2.14 -3.99; Ni 2.48 0.00 -3.99; Ni -2.48 0.00 -3.99; Ni -1.24 2.15 -3.99; Ni 1.24 2.15 -3.99; Ni 1.25 -0.72 -1.94; Ni -1.25 -0.72 -1.94; Ni 0.00 1.44 -1.94; Ni 0.00 -1.43 -6.03; Ni -1.24 0.72 -6.03; Ni 1.24 0.72 -6.03"}}], "run_times": ["rev-vdW-DF2 single points on a crystal at several volumes in VASP, 2 runs (1 to 2 atoms): 356 to 539 s each on 16 vCPUs (AMD EPYC).", "RPBE single points on a crystal at several volumes in VASP, 2 runs (1 to 2 atoms): 41 to 63 s each on 16 vCPUs (AMD EPYC).", "BEEF-vdW single points on a crystal at several volumes in VASP, 2 runs (1 to 2 atoms): 380 to 542 s each on 16 vCPUs (AMD EPYC).", "r²SCAN+rVV10 single points on a crystal at several volumes in VASP, 2 runs (1 to 2 atoms): 106 to 160 s each on 16 vCPUs (AMD EPYC).", "a search with the learned potential PET-MAD, 4 runs (54 atoms): 58 to 64 s each on 16 vCPUs (AMD EPYC).", "rev-vdW-DF2 relaxation of a slab in VASP, with the learned potential PET-MAD choosing the steps, 5 runs (54 atoms): 1,575 to 2,340 s each on 16 vCPUs (AMD EPYC).", "rev-vdW-DF2 single point on a slab in VASP, with Bader's charges by critic2, 4 runs (54 atoms): 2,378 to 4,289 s each on 16 vCPUs (AMD EPYC).", "RPBE, BEEF-vdW and r²SCAN+rVV10 single points on a slab in VASP, 4 runs (54 atoms): 6,766 to 14,018 s each on 16 vCPUs (AMD EPYC, Intel Xeon)."]}